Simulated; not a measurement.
{"formula": "Li8PuO6", "space_group": "R-3", "property": "lattice thermal conductivity", "of": {"temperature_K": 600}, "method": {"name": "the phonons' Boltzmann equation with three-phonon, four-phonon and isotope scattering but none by spins, and wave-like tunnelling between branches, on forces from r²SCAN", "program": "The DFT code, phono3py 4.13 and FourPhonon 1.3, with our own scripts for the force constants", "known_error": "In our tests near 300 K, some in PBEsol, crystals that were too anharmonic for this method or had imaginary modes came out at 0.3 to 4 times the measured value."}, "notes": ["The crystal is taken as perfectly ordered, and any mixing of its elements on one kind of site, as in a solid solution, would usually lower the conductivity, and greatly if their masses differ widely.", "The forces are those of the ferromagnetic state that was calculated, at 0 K. Heat that the spins carry is left out, and so is their scattering of phonons. That scattering would lower the lattice's part, above all where the spins are disordered. In our test at 300 K, MnF₂, MnO and MnTe, and NiO and Fe₂O₃ with a U, came out at 0.7 to 1.4 times their measured conductivities, but Cr₂O₃ at 3.4 times.", "An element's sites are numbered in the order in which the structure lists them.", "Pu is taken as one isotope, and the defects that radioactive decay leaves in a real crystal, which lower its conductivity, are left out.", "Wavevectors q are in the reciprocal axes of the conventional cell.", "The vibrations are calculated without spin–orbit coupling, which can shift them with such heavy atoms.", "We haven't tested the vibrations of any compound of Np, Pu, Am or Cm against measurement.", "The remaining notes are on the crystal's structure and ground state.", "A partly filled 5f shell has several states in r²SCAN, and a calculation can end in one that is up to 0.1 eV per atom above the lowest, with another gap and another ranking of the magnetic orders.", "r²SCAN puts the filled 5f levels of plutonium too high and the empty ones too low, so the real gap may be much wider than r²SCAN's, as it was by 1.5 to 2 eV in our tests of three dioxides.", "r²SCAN can choose the wrong magnetic order, or give one to a crystal that really has none."], "caution": "Some of these results are doubtful; see the notes after them.", "structure": {"cell": {"a": 5.563, "c": 16.038}, "sites": [["Li", "6c", 0, 0, 0.3566], ["Li", "18f", 0.0229, 0.3765, 0.8761], ["Pu", "3a", 0, 0, 0], ["O", "18f", 0.0076, 0.3577, 0.7523]], "relaxed_in": "r²SCAN", "starting_structure": "a calculated one from the Open Quantum Materials Database"}, "values": {"conductivity_W_per_m_K": null}, "ground_state": {"method": "r²SCAN", "program": "dft", "energy_above_hull_meV_per_atom": 16, "magnetic_order": "ferromagnetic", "kind_of_order_is_decided_in_this_method": false}, "notes_on_the_results": {"notes": ["The conductivity isn't settled, since at 600 K the calculated widths of its phonons are on average 15.4% of their frequencies, counting none as over 100%, and we trust this perturbation theory only up to 8%. The fitted force constants give no imaginary phonon.", "The solution itself came to 2.13 W/(m K), as a mean over directions. That and the figures below may be far off, and count as no values. In our tests, crystals that were too anharmonic mostly came out at 0.4 to 0.9 times their measured conductivities, but CuI at 4 times. The force constants were fitted to the forces in 92 randomly displaced supercells, with Born charges found by perturbation theory with PBEsol+U, on the crystal as relaxed in that, with a U of 4 eV on Pu.", "By direction, the solution came to 2.10 W/(m K) in the plane of a and b, and 2.19 along c.", "The heat capacity is 4.00 MJ/(m³ K). In displacements as large as classical thermal motion's, the cubic forces are 25% of the harmonic ones. The strongest bonds set that figure, which says little of a loosely held atom. Over all the modes, most of which carry little heat, the phonons' widths are on average 15.4% of their frequencies. Four-phonon collisions make 14% of the scattering of those that carry the heat.", "Half of the heat is carried by phonons below 57 cm⁻¹, and nine tenths below 198, in a spectrum that reaches 742. Half is carried by free paths of over 15 nm, in modes that hold 0.29% of the heat capacity. Half is carried by phonons that are faster than 3.4 km/s, and half by those that live longer than 3.3 ps. These medians follow whichever modes still carry the heat, so more scattering can raise them.", "By frequency, in steps of 50 cm⁻¹ from zero, the shares of the heat are 38, 47, 3, 3, 2, 1 and 1%, with 5% above 350. By branch, counted from the lowest at each wavevector, the first 6 carry 23, 35, 29, 1, 1 and 1%, and the other 39 together 10%.", "These are the 8 modes with the largest shares of the heat on this mesh of 441 wavevectors, each with its number of equivalent wavevectors, its frequency, speed and lifetime, and their joint share: branch 2 at q = (1/7, 0, 0), ×6, 39 cm⁻¹, 3.8 km/s, 11 ps, 10.7%; branch 3 at q = (1/7, 0, 0), ×6, 57 cm⁻¹, 5.2 km/s, 4.9 ps, 9.0%; branch 3 at q = (0, 1/7, 1/3), ×6, 70 cm⁻¹, 5.2 km/s, 3.5 ps, 5.1%; branch 3 at q = (1/7, 0, 1/3), ×6, 67 cm⁻¹, 5.0 km/s, 3.0 ps, 4.1%; branch 3 at q = (0, 0, 1/3), ×2, 41 cm⁻¹, 5.7 km/s, 8.0 ps, 4.1%; branch 1 at q = (1/7, 0, 1/3), ×6, 42 cm⁻¹, 3.9 km/s, 4.3 ps, 3.5%; branch 2 at q = (1/7, 0, 1/3), ×6, 42 cm⁻¹, 3.3 km/s, 5.7 ps, 3.4%; branch 2 at q = (0, 0, 1/3), ×2, 24 cm⁻¹, 3.5 km/s, 16 ps, 3.0%. The modes nearest Γ also stand for the longer waves that the mesh misses, so their shares, and those of the lowest frequencies, depend on the mesh.", "It would be 9% higher without four-phonon scattering, the same with one isotope of each element, and the same by relaxation times, which treat every collision as resisting the flow. Tunnelling between modes gives 46% of it, or 0.99 W/(m K), which is left out of the shares of the heat above. Our own correction for the longest sound waves, which phono3py's mesh samples poorly, gives 11% of the conductivity. In grains of 100 nm, whose walls scatter every phonon, it is 1.94 W/(m K), or 91% as much. That includes 0.98 W/(m K) of tunnelling, which was calculated again with the walls' scattering added to the modes' widths. Of the heat in those grains, tunnelling aside, half is carried below 63 cm⁻¹ and nine tenths below 232, and the lowest three branches carry 84%. With tunnelling, the conductivity within such a grain is 1.91 W/(m K) along a, 1.91 along b and 1.99 along c. Tunnelling isn't calculated again for the mean values without four-phonon scattering and with one isotope of each element, but is held at 0.99 W/(m K).", "By the fitted force constants, the lowest optical mode at Γ is 164 cm⁻¹, with 75% of its kinetic energy on Li (67% on Li1) and 25% on O; and the lowest mode of the waves that double the cell, at q = (1/2, 0, 1/2), is 81 cm⁻¹, with 78% of its kinetic energy on Pu and 14% on O. A mode can be low because its atoms are heavy, so these shares needn't show which atom is held most loosely.", "At 600 K its phonons are strongly damped. Heat then also shifts their frequencies, which is left out, and can change the value by a third or more.", "A separate calculation of its harmonic spectrum, by frozen waves, found no imaginary mode at its own wavevectors.", "The remaining notes are on the crystal's structure and ground state.", "The ground state's moments on plutonium are the spins alone, without the orbital moments that spin–orbit coupling brings. The real moments on plutonium, and their order, may be quite different, or they may vanish.", "The magnetic order is undecided, since the lowest states are too close to rank with confidence.", "The gap depends on the order: in r²SCAN and on the same k-points, another state, with opposed spins and no net moment, has a gap that is 0.09 eV wider."]}, "run_times": {"this_property": ["Drawing of randomly displaced supercells: 2 s on 4 vCPUs (Intel Xeon).", "r²SCAN single point, 96 runs (spin-polarised): from 63 s (45 atoms, 18 k-points) to 8.0 min (75 atoms, 12 k-points) on 16 vCPUs, summing to 5.7 h.", "PBEsol+U single point, 5 runs (15 atoms, spin-polarised): from 8 s (50 k-points, light settings) to 36 s (320 k-points) on 4 vCPUs (Intel Xeon), summing to 70 s.", "PBEsol+U search for the lowest filling of the orbitals, 2 runs (15 atoms, 25 k-points, spin-polarised, light settings): 5 to 67 s each on 4 vCPUs (Intel Xeon).", "PBEsol+U relaxation (15 atoms, 4×4×4 k-mesh, spin-polarised, 8 steps): 78 s on 4 vCPUs (Intel Xeon).", "PBEsol+U single point with band energies, 2 runs (15 atoms, 320 k-points, spin-polarised): 13 s (bands at 90 k-points) and 15 s (bands at 50 k-points) on 16 vCPUs (Intel Xeon).", "PBEsol+U DFPT permittivity and Born charges with their ground state (15 atoms, 100 k-points, spin-polarised): 1.8 min on 16 vCPUs (Intel Xeon).", "phono3py and FourPhonon, phonon Boltzmann transport with three-phonon scattering and randomly sampled four-phonon processes, after a fit of force constants to given forces (15 atoms, 441 three-phonon q-points): 5.6 min on 16 vCPUs (AMD EPYC).", "Together these used 94 vCPU-hours."]}}